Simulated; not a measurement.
{"formula": "CsCeSe2", "space_group": "P6_3/mmc", "property": "effective masses", "method": {"name": "r²SCAN+rVV10 without spin–orbit coupling or phonons, as the bare bands' conductivity masses, averaged over each edge's carriers at 300 K", "program": "The DFT code and BoltzTraP2 26.3.1"}, "notes": ["A carrier's mass is the harmonic mean over directions.", "The distance to the next band is the least at one k-point, among the states within 0.1 eV of the edge.", "The masses are averaged over magnetic domains.", "Spin–orbit coupling splits a degenerate valence top, and can make the holes' density-of-states mass lighter.", "The moments are held in their order, which a real crystal may have lost at 300 K. Another order, even of nearly the same energy, can halve or double a heavy mass.", "Values are capped at 50 mₑ. A heavier mass is only rough, and the interpolation's noise can make it far too light.", "The remaining notes are on the crystal's structure and ground state.", "r²SCAN leaves the 4f electron of trivalent Ce at the Fermi level, which can make an insulator a metal. A partly filled 4f shell has several states in r²SCAN, and a calculation can end in one that is up to 0.1 eV per atom above the lowest.", "r²SCAN+rVV10 can choose the wrong magnetic order, or give one to a crystal that really has none."], "caution": "Some of these results are doubtful; see the notes after them.", "structure": {"cell": {"a": 4.403, "c": 16.605}, "sites": [["Cs", "2c", "1/3", "2/3", 0.25], ["Ce", "2a", 0, 0, 0], ["Se", "4f", "1/3", "2/3", 0.596]], "relaxed_in": "r²SCAN+rVV10", "starting_structure": "a calculated one from the Open Quantum Materials Database"}, "values": {"electron_mass_mₑ": 11, "electron_masses_by_direction_mₑ": {"in the ab plane": 9.5, "along c": 14}, "electron_density_of_states_mass_mₑ": 11, "effective_density_of_conduction_states_at_300_K_per_cm3": 9e+20, "distance_to_the_next_conduction_band_of_its_spin_eV": 0.0, "hole_mass_mₑ": "over 50", "hole_masses_by_direction_mₑ": {"in the ab plane": "over 50", "along c": "over 50"}, "hole_density_of_states_mass_mₑ": 26, "effective_density_of_valence_states_at_300_K_per_cm3": 3.3e+21, "distance_to_the_next_valence_band_of_its_spin_eV": 0.0}, "ground_state": {"method": "r²SCAN+rVV10", "program": "dft", "energy_above_hull_meV_per_atom": 0, "magnetic_order": "antiferromagnetic", "kind_of_order_is_decided_in_this_method": false}, "notes_on_the_results": {"notes": ["Holes: 71 mₑ in the ab plane and 6800 along c, with a harmonic mean of 110. Their density-of-states mass, with all bands and valleys, is 25.9 mₑ. Two bands of one spin meet at the edge, to within 5 meV.", "HSE06 puts a band edge in another valley, so the masses may differ from these.", "The gap of these bands, 0.97 eV, is well under HSE06's, 2.74, so their edges may be other states than the real ones, or have other shapes.", "The conduction band may be cerium's 4f, which r²SCAN misplaces.", "The magnetic cell is twice as large as the crystal's primitive cell. That folds the bands, so the next band can be the same one, brought from another wavevector.", "The remaining notes are on the crystal's structure and ground state.", "The magnetic order is undecided, since the lowest states are too close to rank with confidence.", "The gap depends on the order: in r²SCAN+rVV10 and on the same k-points, another state, with a net moment of 1.0 μB per formula unit, has a gap that is 0.07 eV narrower.", "Beside the open 4f shell of trivalent Ce, the gap in r²SCAN+rVV10 usually opens at the 4f levels, and one of this size was typically a third of HSE06's in our tests."], "on_the_method": {"known_error": "We have no test on magnets or on bands as narrow as its electrons' and holes', whose masses depend strongly on the functional, and whose real carriers often hop as small polarons."}}, "run_times": {"this_property": ["r²SCAN+rVV10 single point with band energies, 7 runs (16 atoms, 150 k-points, spin-polarised): from 95 s (bands at 1 k-point) to 11 min (bands at 320 k-points) on 16 vCPUs (Intel Xeon), summing to 34 min.", "BoltzTraP2, band interpolation and Boltzmann transport (16 atoms, 24 bands, 423 irreducible k-points): 15 s on 4 vCPUs (AMD EPYC).", "Together these used 9.2 vCPU-hours."]}}